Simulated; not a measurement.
{"formula": "BiTa7O19", "space_group": "P6_322", "property": "dielectric response", "method": {"name": "r²SCAN perturbation theory, at 0 K", "program": "dft", "known_error": "In our tests of r²SCAN on salts of Pb or Bi, without spin–orbit coupling, the static permittivity was typically 17% from the measured one and up to 68% (12 crystals), and no electronic permittivity under 10 was compared with a measurement."}, "notes": ["The indices and the reflectance, at normal incidence, hold well below the gap and above the vibrations, and the polarisability is by Clausius and Mossotti's relation. A single permittivity is a mean over directions, and the single index and the reflectance follow from the mean electronic permittivity. The principal indices are listed lowest first, and the birefringence is their spread.", "Tensors have x along a and y in the plane of a and b, and a Born tensor is that of the atom at its site's listed position, with a row for each direction of the field. An element's sites are numbered in the structure's order.", "The listed frequencies are harmonic, at Γ and transverse, with each degenerate set given once. Stability away from Γ wasn't calculated.", "The remaining notes are on the crystal's structure and ground state.", "With spin–orbit coupling a gap in r²SCAN is usually too narrow, so it needn't be nearer the real one than the gap without."], "caution": "Some of these results are doubtful; see the notes after them.", "structure": {"cell": {"a": 6.237, "c": 20.11}, "sites": [["Bi", "2c", "1/3", "2/3", 0.25], ["Ta", "2d", "1/3", "2/3", 0.75], ["Ta", "12i", 0.0026, 0.3597, 0.9059], ["O", "4f", "1/3", "2/3", 0.1125], ["O", "4f", "1/3", "2/3", 0.5907], ["O", "6g", 0.3968, 0, 0], ["O", "12i", 0.0024, 0.2459, 0.4036], ["O", "12i", 0.0478, 0.4302, 0.8065]], "relaxed_in": "r²SCAN", "starting_structure": "a calculated one from the Materials Project"}, "values": {"static_permittivity": 55.1, "electronic_permittivity": 5.45, "ionic_permittivity": 49.6, "refractive_index": 2.34, "principal_refractive_indices": [2.32, 2.32, 2.366], "birefringence": 0.046, "reflectance_below_the_gap": 0.16, "electronic_polarisability_Å3_per_formula_unit": 48.3, "static_permittivity_tensor": [[42.9, 0, 0], [0, 42.9, 0], [0, 0, 79.3]], "electronic_permittivity_tensor": [[5.38, 0, 0], [0, 5.38, 0], [0, 0, 5.6]], "born_charges_e": [{"site": "Bi", "mean": 4.98, "tensor": [[4.89, 0, 0], [0, 4.89, 0], [0, 0, 5.17]]}, {"site": "Ta1", "mean": 7.44, "tensor": [[7.15, 0, 0], [0, 7.15, 0], [0, 0, 8.04]]}, {"site": "Ta2", "mean": 7.44, "tensor": [[7.23, 0.37, 0.17], [0.41, 7.21, -0.77], [-0.07, -0.03, 7.87]]}, {"site": "O1", "mean": -2.88, "tensor": [[-3.37, 0.19, 0], [-0.19, -3.37, 0], [0, 0, -1.9]]}, {"site": "O2", "mean": -3.05, "tensor": [[-3.79, -0.2, 0], [0.2, -3.79, 0], [0, 0, -1.57]]}, {"site": "O3", "mean": -2.96, "tensor": [[-1.11, 0, 0], [0, -1.23, -0.47], [0, 0.15, -6.55]]}, {"site": "O4", "mean": -2.9, "tensor": [[-4.7, -1.34, -0.02], [-1.31, -2.91, 0.07], [-0.07, 0.04, -1.1]]}, {"site": "O5", "mean": -3.15, "tensor": [[-2.89, -1.24, 0.01], [-1.08, -2.02, 1.17], [0.1, 1.17, -4.54]]}], "infrared_active_frequencies_cm-1": [52, 57, 62, 91, 138, 139, 151, 152, 164, 169, 177, 202, 211, 226, 229, 256, 268, 277, 291, 304, 308, 318, 343, 343, 373, 397, 446, 474, 480, 485, 505, 540, 576, 632, 659, 683, 710, 889, 929, 932], "permittivity_that_each_adds": [3.66, 0.1, 0.9, 0.18, 11.0, 8.53, 6.3, 1.58, 0.0, 1.68, 0.0, 0.77, 1.29, 1.29, 0.59, 2.88, 2.74, 0.22, 0.36, 0.02, 0.64, 1.27, 0.0, 0.0, 0.25, 0.03, 0.08, 0.01, 0.02, 1.7, 0.92, 0.28, 0.01, 0.0, 0.0, 0.09, 0.03, 0.07, 0.0, 0.13], "other_optical_frequencies_cm-1": [40, 46, 55, 58, 91, 122, 126, 141, 149, 155, 157, 158, 160, 172, 176, 180, 182, 205, 207, 210, 216, 227, 234, 246, 254, 256, 259, 273, 282, 291, 293, 304, 311, 314, 323, 336, 349, 351, 362, 374, 401, 422, 428, 432, 436, 469, 473, 480, 480, 485, 514, 561, 563, 605, 627, 628, 633, 660, 685, 707, 725, 826, 827, 890, 928, 996], "highest_polar_longitudinal_frequency_cm-1": 996}, "ground_state": {"method": "r²SCAN", "program": "dft", "energy_above_hull_meV_per_atom": 9, "magnetic_order": "none"}, "notes_on_the_results": {"notes": ["The k-mesh may be coarse for the vibrations. It wasn't refined further, since a small error in their forces would change the static permittivity by under 4%.", "Of the 49.6 that the ions add to the mean permittivity, 11.0 comes from the vibration at 138 cm⁻¹ (kinetic energy 49% Ta and 46% O), 8.53 from that at 139 cm⁻¹ (82% O and 16% Ta) and 6.30 from that at 151 cm⁻¹ (50% O and 49% Ta). The lowest vibration that adds 0.1 or more is at 52 cm⁻¹ (78% Bi and 17% Ta), and adds 3.66. The polar vibrations' mean frequency, weighted by what each adds and taken over inverse squares, is 123 cm⁻¹.", "The lowest optical vibration's kinetic energy is 61% Ta and 29% Bi, and the highest one's 96% O.", "In this method a strain lowers the structure's energy, so it is mechanically unstable, and these values are for it undistorted.", "The remaining notes are on the crystal's structure and ground state.", "The crystal lies 9 meV per atom above another structure of this formula, a measured one (COD 1561859) in space group P-6c2.", "The ground state's band edges weren't searched for again with spin–orbit coupling, so its gap with that may be too wide.", "Without spin–orbit coupling, a wide gap in r²SCAN of an oxide of Bi is typically within about 10% of the measured edge of absorption."]}, "run_times": {"this_property": ["r²SCAN DFPT Γ-point phonons, permittivity and Born charges with their ground state (54 atoms, 32 k-points, further k-points of its own for the field's response): 5.5 min on 16 vCPUs (Intel Xeon)."]}}